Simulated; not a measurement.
{"formula": "Sr5Pb3", "space_group": "I4/mcm", "property": "electric field gradients and quadrupole couplings", "method": {"name": "r²SCAN", "program": "dft", "known_error": "In our tests on 74 crystals, 83 quadrupole couplings of various elements lay typically 10% from the measured ones, and within 25% four times in five, though small ones can be far off."}, "notes": ["The gradients are for atoms at rest. Vzz is the tensor's principal value of largest size. A coupling is the size of eQVzz/h, for the isotope's tabulated quadrupole moment Q (Stone, IAEA, INDC(NDS)-0833, 2021). A site's number counts its element's sites in the structure's order.", "Spin–orbit coupling is left out, which can move the gradients at and beside Pb. In our tests it moved some heavy elements' by next to nothing, and Bi's in Bi₂Se₃ by over half.", "We haven't compared a gradient at Pb1 and Pb2 with measurement, so the known error doesn't cover it."], "caution": "The crystal's structure or ground state is in some doubt; see the notes after the results.", "structure": {"cell": {"a": 8.699, "c": 16.547}, "sites": [["Sr", "4c", 0, 0, 0], ["Sr", "16l", 0.1764, 0.6764, 0.1404], ["Pb", "4a", 0, 0, 0.25], ["Pb", "8h", 0.3756, 0.8756, 0]], "relaxed_in": "r²SCAN", "starting_structure": "a calculated one from the Open Quantum Materials Database"}, "values": {"sites": {"Sr1": {"Vzz_1e21_V_per_m2": 7.92, "asymmetry": 0.0, "Vzz_axis": "along c", "isotope": "87Sr", "quadrupole_coupling_size_MHz": 58.4, "highest_NQR_line_MHz": 9.73}, "Sr2": {"Vzz_1e21_V_per_m2": 3.55, "asymmetry": 0.24, "Vzz_axis": "towards a neighbouring Pb", "isotope": "87Sr", "quadrupole_coupling_size_MHz": 26.2, "highest_NQR_line_MHz": 4.34}, "Pb1": {"Vzz_1e21_V_per_m2": -6.68, "asymmetry": 0.0}, "Pb2": {"Vzz_1e21_V_per_m2": 48.6, "asymmetry": 0.3}}}, "ground_state": {"method": "r²SCAN", "program": "dft", "energy_above_hull_meV_per_atom": 12, "magnetic_order": "none"}, "notes_on_the_results": {"notes": ["At Pb1 and Pb2, a coarser mesh of k-points may change the gradient by up to a quarter, or by 0.04 × 10²¹ V/m² where it is small.", "The remaining notes are on the crystal's structure and ground state.", "Learned potentials relaxed some other structures of this formula and put them higher, and DFT didn't calculate them, so one may still be lower."]}, "run_times": {"this_property": ["r²SCAN single point with electric field gradients (16 atoms, 392 k-points): 24 s on 16 vCPUs (AMD EPYC).", "r²SCAN single point with electric field gradients (16 atoms, 147 k-points): 27 s on 4 vCPUs (AMD EPYC).", "Together these used 8.2 vCPU-minutes."]}}